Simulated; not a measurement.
{"step": "Mo(cyclo[CCHCHCHCH])(CH2CHCH2)(CO)2* → Mo(CH2CHCH2)(CO)2* + cyclo[CCHCHCHCH]*", "face": "Mo(110)", "about": "Part of a network of reactions for the thermal atomic layer deposition of Mo on itself. The slab was cut from the crystal at rev-vdW-DF2's lattice (a = 3.149 Å), and is 6.7 Å thick, with its lowest 50% of atoms held. In rev-vdW-DF2's tests of this slab with Cl, CO and an adatom, a finer k-mesh than the energies' moved an energy of adsorption by up to 0.03 eV (1.5%), a wider cell (where the site was the same) by 0.02 eV (0.8%), and more held layers by 0.02 eV (0.9%), where the percentages are of those energies' mean size. ", "method": "Plane-wave PAW DFT in our DFT code. rev-vdW-DF2 made the structures and vibrations, from starts that learned potentials proposed, and r²SCAN+rVV10, optB88-vdW and RPBE are single points on those structures. optB88-vdW is close kin to rev-vdW-DF2, so their agreement shows little, and RPBE has no dispersion, so it binds large fragments too weakly. A star marks what is adsorbed. Each fragment is alone in its cell on a clean face, where a film that grows is crowded and rough. Energies are electronic, with no zero-point energy unless they say so. The slab is Mo100, with its lowest 50 atoms held, in a cell of 1.75 nm² by 25 Å, with a dipole correction. Its k-mesh is 2×2 shifted for structures and 3×3 for energies, which are extrapolated from a Gaussian smearing of 0.2 eV. Each energy had a search for lower electronic states. rev-vdW-DF2's also tested for a magnet, and the other methods have spin only where it found one. Wavenumbers are with the slab held still, so by the reduced mass the stretch of a bond to one of its atoms is too low, by up to about half where that atom is much the lighter. Reactants and products are each at their lowest found, and apart, from runs that aren't among those timed here. Atoms count as bonded within 1.22 times the sum of their covalent radii plus 0.1 Å, and hollows of different stacking aren't told apart.", "search": "The learned potential PET-MAD began 32 scans, and refined the lowest, which it also tried at 24 other places. Another learned potential climbed from 32 copies of the lowest tops. DFT tried 3 of the lowest paths, and a lower one may exist. Moves between sites and conformers are taken to be faster than the step. One calculator jumped between all these structures, which is the likely cause of any warning on its trajectory's energy.", "known_errors": ["Against 15 barriers of small molecules on Ru, Rh, Ir and NiAl, derived from measurements (three are those of functionals that match molecular beams, one of them RPBE), the mean absolute error was 0.41 eV (46% of the mean size) in rev-vdW-DF2, 0.50 (55%) in r²SCAN+rVV10, 0.35 (39%) in optB88-vdW and 0.16 (18%) in RPBE. On average rev-vdW-DF2 put the 7 from the gas 0.56 eV (77%) too low, the 5 splittings on the surface 0.29 eV (31%) too low and the 3 recombinations 0.28 eV (22%) too high. In rev-vdW-DF2, 29 differences between them of over 0.2 eV (0.87 on average) were 58% off, and 86% had the right sign. So rev-vdW-DF2 missed our pass mark (0.2 eV and 25%, with differences under 50% off and 85% right in sign). RPBE met it. Trends between faces are barely tested. No measured case had a halogen, a precursor or a large ligand, or was on Mo or a silicide.", "In all 26 whole reactions that were checked against tabulated enthalpies (of metal halides, carbonyls and RuO₄), all four methods put the way from the gaseous precursor to the film too far uphill, by a mean 1.6 to 1.9 eV a molecule (47% to 57% of the mean size). Their spread doesn't show this error, and how it's shared among the steps is unknown.", "A random 162 steps were searched again on PET-MAD alone, about three times as hard and from another seed. In rev-vdW-DF2 its top was over 0.1 eV lower (about 14% of a typical barrier) in 24, and that much higher in 11. Only 10 of the lower ones were converged saddles that lead to the products, and those were at most 0.5 eV lower.", "As a test of the program alone, VASP made r²SCAN+rVV10 single points on the same structures for 1099 steps of smaller fragments without spin. Its barriers differed from our DFT code's by a mean 0.004 eV (0.6% of their mean size), and by at most 0.03."], "outcome": "The top is a saddle that was converged on DFT's forces, with a negative curvature along its mode. DFT relaxations from its two sides gave the structures before and after it. Those could stop at 0.05 eV/Å, so either may be a shelf and no true minimum.", "top_above_the_reactants_eV": {"rev-vdW-DF2": 0.41, "r²SCAN+rVV10": 0.44, "optB88-vdW": 0.35, "RPBE": 0.38, "range": "0.09 eV, 23% of their mean size (0.09 eV without RPBE)"}, "reaction_energy_eV": {"rev-vdW-DF2": -0.18, "r²SCAN+rVV10": -0.34, "optB88-vdW": -0.09, "RPBE": -0.09, "range": "0.25 eV, 143% of their mean size (0.25 eV without RPBE)", "signs": "agree"}, "rates": {"about": "By transition-state theory, at kT/h over the highest in free energy of the top and the two sides, with no tunnelling, diffusion or count of equivalent paths. Where two fragments meet, a constant is per site, and is to be multiplied by both coverages. The adsorbate's atoms vibrate harmonically on a rigid slab, with imaginary modes and those under 50 cm⁻¹ raised to that, which understates the entropy of what is loosely bound.", "°C": [200, 300, 400], "forward": {"rev-vdW-DF2_zero_point_change_to_the_top_eV": -0.01, "rev-vdW-DF2_prefactor_over_the_top_at_300_°C_per_s": "6.3e+12", "log10_rate_constant_per_s": {"rev-vdW-DF2": [8.5, 9.2, 9.8], "r²SCAN+rVV10": [8.2, 9.0, 9.6], "optB88-vdW": [9.2, 9.8, 10.3], "RPBE": [8.8, 9.5, 10.0], "range": [1.0, 0.8, 0.7], "range_without_RPBE": [1.0, 0.8, 0.7]}}, "backward": {"rev-vdW-DF2_zero_point_change_to_the_top_eV": 0.06, "rev-vdW-DF2_prefactor_over_the_top_at_300_°C_per_s": "6.3e+13", "log10_rate_constant_per_s": {"rev-vdW-DF2": [6.8, 8.1, 9.0], "r²SCAN+rVV10": [4.8, 6.5, 7.6], "optB88-vdW": [8.5, 9.5, 10.2], "RPBE": [8.0, 9.1, 9.8], "range": [3.7, 3.0, 2.6], "range_without_RPBE": [3.7, 3.0, 2.6]}}}, "in_rev-vdW-DF2": {"apart": {"Mo(cyclo[CCHCHCHCH])(CH2CHCH2)(CO)2*": "Mo to 4 Mo; C to 1 Mo; C to 2 Mo (×4); C to 3 Mo (×2); O to 2 Mo (×2)", "Mo(CH2CHCH2)(CO)2*": "Mo to 4 Mo; C to 3 Mo (×3); H to 1 Mo (×2); C to 1 Mo; O to 1 Mo; O to 2 Mo", "cyclo[CCHCHCHCH]*": "C to 2 Mo (×3); C to 1 Mo (×2)"}, "along_the_path": {"before": {"eV_against_the_top_on_the_structures_mesh": -0.32, "parting_Mo1–C10_Å": 2.12, "bonded": "Mo to 4 Mo; C to 1 Mo; C to 2 Mo (×4); C to 3 Mo (×2); O to 2 Mo (×2)"}, "top": {"eV_against_the_top_on_the_structures_mesh": 0.0, "parting_Mo1–C10_Å": 2.35, "bonded": "Mo to 4 Mo; C to 1 Mo (×3); C to 2 Mo (×2); C to 3 Mo (×2); O to 2 Mo (×2)"}, "after": {"eV_against_the_top_on_the_structures_mesh": -0.44, "parting_Mo1–C10_Å": 3.1, "bonded": "Mo to 4 Mo; C to 2 Mo (×3); C to 1 Mo (×2); C to 3 Mo (×2); O to 2 Mo (×2)"}}, "at_the_top": {"bonds_to_the_slab_Å": {"Mo1–Mo(s)": [2.63, 2.65, 3.07, 3.07], "C10–Mo(s)": [2.26], "C11–Mo(s)": [2.48, 2.66], "C13–Mo(s)": [2.4], "C15–Mo(s)": [2.41], "C17–Mo(s)": [2.48, 2.67], "C19–Mo(s)": [2.13, 2.21, 2.44], "O20–Mo(s)": [2.14, 2.42], "C21–Mo(s)": [2.13, 2.21, 2.44], "O22–Mo(s)": [2.14, 2.42]}, "own_bonds_Å": {"Mo1–C2": 2.37, "Mo1–C5": 2.3, "C2–C5": 1.41, "Mo1–C7": 2.37, "C5–C7": 1.41, "Mo1–C10": 2.35, "C10–C11": 1.46, "C11–C13": 1.44, "C13–C15": 1.42, "C10–C17": 1.46, "C15–C17": 1.44, "Mo1–C19": 2.08, "C19–O20": 1.37, "Mo1–C21": 2.08, "C21–O22": 1.37}, "bader_charge_e": -2.72, "bader_charges_e": {"Mo1": 1.17, "C2": -0.18, "C5": -0.1, "C7": -0.18, "C10": -0.39, "C11": -0.23, "C13": -0.15, "C15": -0.15, "C17": -0.23, "C19": -0.26, "O20": -1.07, "C21": -0.26, "O22": -1.07}, "work_function_eV": {"clean": 4.84, "with_it": 4.47}, "d_band_centre_of_the_bonded_atoms_when_clean_eV": -0.2, "largest_move_of_a_slab_atom_Å": 0.22, "wavenumbers_cm-1": "52i 58 67 97 116 145 156 167 177 180 185 211 250 279 306 307 321 338 345 361 373 410 448 477 508 522 556 571 709 753 762 780 791 793 840 859 864 874 910 943 954 963 1001 1006 1009 1010 1046 1079 1208 1209 1219 1259 1323 1359 1385 1456 1500 2839 2844 3026 3046 3049 3107 3119 3136 3136", "structure_Å": "Mo1 0.00 0.00 2.10; C2 0.85 -0.93 4.11; H3 1.93 -0.99 4.21; H4 0.30 -1.86 4.22; C5 0.20 0.30 4.37; H6 0.83 1.18 4.52; C7 -1.17 0.49 4.11; H8 -1.59 1.49 4.20; H9 -1.87 -0.34 4.22; C10 -1.36 -1.92 2.08; C11 -0.97 -3.33 2.15; H12 0.08 -3.67 2.26; C13 -2.08 -4.17 2.51; H14 -2.01 -5.20 2.87; C15 -3.24 -3.35 2.52; H16 -4.24 -3.62 2.87; C17 -2.81 -2.02 2.16; H18 -3.48 -1.14 2.26; C19 2.00 0.08 1.52; O20 3.33 -0.05 1.78; C21 -0.58 1.91 1.52; O22 -1.15 3.13 1.78; Mo(s) -0.89 -1.26 -0.03; Mo(s) -1.88 1.19 -0.02; Mo(s) 1.75 -1.38 -0.02; Mo(s) 0.96 1.35 0.04; Mo(s) 0.05 -3.95 -0.01; Mo(s) -2.72 -3.86 0.22; Mo(s) -3.74 -1.27 -0.01; Mo(s) 3.61 1.26 0.10; Mo(s) 4.54 -1.32 0.11; Mo(s) -0.02 3.82 0.10; Mo(s) -2.75 3.84 0.11"}}, "notes": ["Whatever has over nine atoms other than H is in a wider cell than the rest. Each energy is taken against its own cell's clean slab."], "doubts": ["Some of these results are doubtful; see the notes after them."], "notes_on_the_results": {"doubts": ["Mo(cyclo[CCHCHCHCH])(CH2CHCH2)(CO)2* has a ring that lies on the slab, and holds its Mo by only one carbon, so it's well on the way to splitting."]}, "run_times": ["a search for a fragment's poses with the learned potential PET-MAD (122 atoms): 1,144 s on 16 vCPUs (AMD EPYC).", "a search for a step's saddles with the learned potential PET-MAD (122 atoms): 1,764 s on 16 vCPUs (AMD EPYC).", "rev-vdW-DF2 search for a saddle and its ends in our DFT code, with the learned potential PET-MAD choosing the steps, 2 runs (122 atoms): 1,056 to 2,688 s each on 16 vCPUs (AMD EPYC).", "rev-vdW-DF2 relaxation of a slab in our DFT code (100 atoms): 112 s on 16 vCPUs (AMD EPYC).", "rev-vdW-DF2 single point on a slab in our DFT code, with a search for lower electronic states, 2 runs (100 atoms): 64 to 610 s each on 16 vCPUs (AMD EPYC).", "r²SCAN+rVV10 single point on a slab in our DFT code, with a search for lower electronic states, 2 runs (100 to 122 atoms): 253 to 479 s each on 16 vCPUs (AMD EPYC).", "optB88-vdW single point on a slab in our DFT code, with a search for lower electronic states, 2 runs (100 to 122 atoms): 78 to 169 s each on 16 vCPUs (AMD EPYC).", "RPBE single point on a slab in our DFT code, with a search for lower electronic states, 2 runs (100 to 122 atoms): 63 to 133 s each on 16 vCPUs (AMD EPYC).", "searches for saddles and their ends with a learned potential, and not DFT (122 atoms): 33 s on one shared H100.", "a run of our DFT code that needed more memory (122 atoms): 803 s on 16 vCPUs (AMD EPYC).", "rev-vdW-DF2 single point on a slab in our DFT code, with a search for lower electronic states (122 atoms): 371 s on 32 vCPUs (AMD EPYC).", "rev-vdW-DF2 force constants of an adsorbate by finite differences in our DFT code, 4 runs (122 atoms): 1,645 to 1,903 s each on 16 vCPUs (AMD EPYC)."]}